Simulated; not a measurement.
{"formula": "Sc2InS", "space_group": "R3m", "property": "electron–phonon coupling and superconductivity", "method": {"name": "Harmonic phonons and their coupling to the electrons by linear response in r²SCAN, without spin–orbit coupling, and then the isotropic Eliashberg equations, with an assumed μ* of 0.13, the conventional value (arXiv:cond-mat/9604124), which we take at the phonons' root mean square energy", "program": "dft", "known_error": "In our tests on 39 superconductors it gave 0.3 to 5.5 times the measured transition temperature, and typically 1.3 times, on 20 its λ was typically 1.5 times the value inferred from experiment, and a few metals that hardly superconduct, or don't, got transitions of up to 12 K."}, "notes": ["The mesh of phonons stands for a supercell 11 Å wide. The electrons' smearing of 0.4 eV, with which the phonons were calculated, can hide a weak charge-density wave. For the sums over the Fermi surface, the phonons and their coupling were interpolated onto a much denser mesh.", "The anisotropic transition temperature is from equations that let the gap vary over the Fermi surface, and follow the density of states away from the Fermi level.", "With an eighth of the points on the mesh for the Fermi surface, λ comes out within 1%. The full mesh's density of states is within 3% of the converged one. The phonons' own mesh wasn't refined. At q = (0, 0, 1.5) and q = (0.5, 0, 0.5) in the reciprocal axes of the cell that is given, where a distortion would double the primitive cell, the phonons are merely interpolated, so an instability there could be missed.", "A transition temperature of zero means that none was found down to 0.1 K."], "caution": "The crystal's structure or ground state is in some doubt; see the notes after the results.", "values": {"electron_phonon_coupling_lambda": 0.31, "lambda_by_the_element_that_moves": {"Sc": 0.12, "In": 0.15, "S": 0.04}, "three_lowest_branches_share_of_lambda_percent": 50, "most_strongly_coupled_share_of_the_zone_that_gives_half_of_lambda_percent": 40, "superconducting_temperature_K": 0.0, "superconducting_temperature_at_other_mu_star_K": {"0.10": 0, "0.16": 0}, "superconducting_temperature_anisotropic_K": 0.16, "sommerfeld_coefficient_with_phonon_enhancement_mJ_per_K2_per_mol_of_formula_units": 5.6, "states_of_both_spins_at_fermi_level_per_eV_per_atom": 0.46, "plasma_energy_eV": 3.5, "root_mean_square_fermi_speed_1e6_m_per_s": 0.46, "coupling_weighted_logarithmic_mean_phonon_energy_meV": 13, "coupling_weighted_root_mean_square_phonon_energy_meV": 20, "lambda_times_mean_square_phonon_energy_meV2": 120, "phonon_energy_below_which_half_of_lambda_lies_meV": 14, "highest_phonon_energy_meV": 46}, "structure": {"cell": {"a": 3.55, "c": 23.085}, "sites": [["Sc", "3a", 0, 0, 0], ["Sc", "3a", 0, 0, 0.2041], ["In", "3a", 0, 0, 0.4352], ["S", "3a", 0, 0, 0.6031]], "relaxed_in": "r²SCAN", "starting_structure": "a calculated one from the Alexandria database"}, "ground_state": {"method": "r²SCAN", "program": "dft", "energy_above_hull_meV_per_atom": 55, "magnetic_order": "none"}, "notes_on_the_results": {"notes": ["The remaining notes are on the crystal's structure and ground state.", "Another structure of this formula, one from Alexandria in space group R-3m, lies 32 meV per atom below the crystal."]}, "run_times": {"this_property": ["r²SCAN single point (4 atoms, 121 k-points): 6 s on 4 vCPUs (Intel Xeon).", "r²SCAN relaxation (4 atoms, 512 k-points, 4 steps): 18 s on 4 vCPUs (Intel Xeon).", "r²SCAN relaxation (4 atoms, 2,700 k-points, 4 steps): 14 s on 16 vCPUs (Intel Xeon).", "r²SCAN DFPT electron–phonon coupling with its ground state, Boltzmann resistivity and Eliashberg equations (4 atoms, 432 k-points, 16-point q-mesh, 8,192-point fine k- and q-mesh): 12 min on 16 vCPUs (Intel Xeon).", "Together these used 3.3 vCPU-hours."]}}